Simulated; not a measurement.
{"formula": "La3Rh4Sn13", "space_group": "Pm-3n", "property": "optical response and colour of a metal", "method": {"name": "r²SCAN", "program": "dft", "known_error": "In our tests on 21 metals, its reflectance near 633 nm missed the measured one by 4 percentage points in the median, but by 19 to 28 in copper, TiN and AuAl₂, and in an earlier test by 38 in VN."}, "notes": ["The spectrum is that of independent particles, without local fields or spin–orbit coupling. The free electrons' damping isn't calculated, but taken as 0.1 eV. The transitions between bands are smeared by 0.1 eV, and their lifetimes, which would smooth peaks and dips, are left out.", "A reflectance is a flat surface's at normal incidence, and the colour is that of its mirror reflection in daylight. They and ε are means over polarisations. The film is free-standing and has that mean ε, and the sunlight is AM1.5G. The sphere is far smaller than the wavelength, and a value for a range is a mean over photon energy. The dip is the lowest clear local minimum from 390 to 750 nm, and its place is only rough.", "r²SCAN misplaces the f levels of La, so the transitions from or to them are unreliable.", "The lowest plasmon is taken as the first energy at which ε₁ rises through zero with an ε₂ under 2, or under 5 if that zero is sharp. The strongest peak of energy loss can lie far higher. Over 8 eV ε₁ often grazes zero, so the plasmon can be many eV wide, and another zero could have counted. Its energy hasn't been tested against measurement."], "structure": {"cell": {"a": 9.808}, "sites": [["La", "6c", 0.25, 0, 0.5], ["Rh", "8e", 0.25, 0.25, 0.25], ["Sn", "2a", 0, 0, 0], ["Sn", "24k", 0, 0.1536, 0.3052]], "relaxed_in": "r²SCAN", "starting_structure": "a measured one from the Crystallography Open Database"}, "values": {"unscreened_plasma_energy_of_free_electrons_eV": 1.88, "lowest_plasmon_eV": 14.15, "interband_onset_eV": null, "reflectance_percent": {"450 nm": 55, "550 nm": 62, "633 nm": 58, "650 nm": 59}, "permittivity_at_633_nm": {"ε1": 2.2, "ε2": 29}, "dip_in_reflectance": {"wavelength_nm": 430, "reflectance_percent": 53}, "interband_ε2": {"0.5 eV": 102, "0.75 eV": 47, "1 eV": 35, "1.25 eV": 33, "1.5 eV": 35, "2 eV": 29, "3 eV": 20, "5 eV": 7.9}, "colour_CIELAB": {"L*": 82, "a*": -3, "b*": 4, "C*": 5}, "sunlight_absorbed_by_an_opaque_piece_percent": 40, "daylight_through_a_10_nm_film_percent": 16, "absorption_of_a_small_sphere_in_water_um2_per_um3": {"400 to 700 nm": 12, "700 to 1350 nm": 3.8}, "mean_interband_ε2_from_800_to_2500_nm": 45}, "ground_state": {"method": "r²SCAN", "program": "dft", "energy_above_hull_meV_per_atom": 0, "magnetic_order": "none"}, "notes_on_the_results": {"notes": ["The mean ε₁ first rises through zero at 0.84 eV, but with an ε₂ of 38 that is too damped to count as a plasmon. The lowest zero that is sharp, or has little loss, is the plasmon at 14.15 eV.", "The mean ε₂ of the transitions between bands is already over 1 at 0.3 eV, the lowest energy that is looked at, so no onset is given. A clear window, in which it stays under 1 just above the plasmon, is looked for only where the plasmon lies under 5 eV.", "The absorption of a small sphere of it in water has no strong, clear peak between 0.5 and 5 eV, but rises to 63 μm² per μm³ by 5 eV. The sphere's plasmon needs ε₁ near −3.5 and a small ε₂."]}, "run_times": {"this_property": ["r²SCAN single point with independent-particle optics (40 atoms, 5×5×5 k-mesh, 658 bands, k·p interpolation between the k-points): 2.5 min on 16 vCPUs (AMD EPYC)."]}}